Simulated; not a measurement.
{"formula": "Ta2W2O11", "space_group": "R-3m", "property": "refractive index and optical absorption", "method": {"name": "r²SCAN+rVV10 by independent particles, moved to HSE06's gap, without excitons, local fields, phonons or spin–orbit coupling", "program": "dft", "known_error": "In our tests on 54 crystals with direct gaps over 1.2 eV, it missed the refractive index measured below the gap by 3% on average, while Abbe numbers were about a quarter too high, and absorption near the edge was often only half the measured."}, "notes": ["Local fields would lower the index and the absorption most for light polarised perpendicular to its layers. In our tests on four layered semiconductors, that index less the one within the layers was 0.2 to 0.6 too high, so a large birefringence may be half the real one, and a small one many times too small or of the wrong sign. If p, d or f levels of W form a band edge, spin–orbit coupling mixes them, which can brighten a weak or forbidden transition, though not one that parity forbids, and can shrink the spread between polarisations.", "The onsets share the error of HSE06's gap. In our tests on 35 oxides of early transition metals to which it gave over 4 eV, HSE06's gap was always wider than the measured one, mostly an edge of absorption, by 1.0 eV on average.", "The remaining notes are on the crystal's structure and ground state.", "In a wide-gap oxide of Ti, V, Nb, Ta, Mo or W, the gap in r²SCAN+rVV10 is typically 0 to 15% below the measured edge of absorption, by our tests.", "With spin–orbit coupling a gap in r²SCAN+rVV10 is usually too narrow, so it needn't be nearer the real one than the gap without."], "caution": "Some of these results are doubtful; see the notes after them.", "structure": {"cell": {"a": 5.644, "c": 24.98}, "sites": [["Ta", "6c", 0, 0, 0.1271], ["W", "6c", 0, 0, 0.3843], ["O", "6c", 0, 0, 0.3153], ["O", "9d", 0.5, 0, 0.5], ["O", "18h", 0.1611, 0.8389, 0.0754]], "relaxed_in": "r²SCAN+rVV10", "starting_structure": "a calculated one from the Open Quantum Materials Database"}, "values": {"refractive_index_at_long_wavelengths": 2.01, "electronic_permittivity": 4.02, "refractive_index_at_589_nm": 2.06, "refractive_index_at_589_nm_by_polarisation": {"across c": 2.05, "along c": 2.08}, "birefringence_at_long_wavelengths": 0.022, "birefringence_at_589_nm": 0.022, "abbe_number": 26, "onset_of_direct_absorption_at_1_per_μm_eV": 4.47, "onset_above_band_gap_eV": 0.13, "onset_of_direct_absorption_at_10_per_μm_eV": 4.95, "direct_absorption_at_589_nm_per_μm": 0, "efficiency_of_an_ideal_solar_cell_0.5_μm_thick_by_direct_absorption_percent": 0.0}, "ground_state": {"method": "r²SCAN+rVV10", "program": "dft", "energy_above_hull_meV_per_atom": 58, "magnetic_order": "none"}, "notes_on_the_results": {"notes": ["Every transition is moved up by 0.98 eV, which makes the least direct gap 4.35 eV, as in HSE06. That is also its band gap, to within 0.02 eV.", "The transition across r²SCAN+rVV10's least direct gap, at Γ, is weak: its Kane energy 2|p|²/m is 0.08 eV, as a mean over polarisations (0.12 across c and 0.00 along c). That is summed over the 2 transitions within about 0.03 eV of the lowest. The first transition at that point whose mean Kane energy is 1 eV or more lies 0.29 eV higher.", "Some polarisation reaches 1 per μm at 4.45 eV, and at 4.54 eV all of them do, a spread of 0.09 eV. By axis, it is first reached at 4.54 eV across c and 4.45 eV along c.", "Up to 11 eV, the mean ε₂, smoothed, has peaks of 6.9 at 7.0 eV and 3.7 at 8.9 eV.", "Spin–orbit coupling, which is left out, narrows the least direct gap by 0.14 eV, and may move the onsets by as much."]}, "run_times": {"this_property": ["HSE06 single point with band energies (15 atoms, 25 k-points, bands at 2 k-points): 17 s on 16 vCPUs (AMD EPYC).", "r²SCAN+rVV10 single point with independent-particle optics, 2 runs (15 atoms, 108 k-points): 42 s (1 k-point for the optics, 45 empty bands) and 4.6 min (69 empty bands) on 4 vCPUs.", "Together these used 26 vCPU-minutes."]}}